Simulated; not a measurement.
{"formula": "BaCaGa4O8", "space_group": "Imm2", "property": "orbital make-up of the electronic states", "method": {"name": "r²SCAN, with Löwdin's projections of the states", "program": "our DFT code", "known_error": "In our tests on 61 crystals, our DFT code and VASP agreed within 0.05 eV on a centre and 1 point on a share nine times in ten, but another choice of orbitals often changes a share by 10 to 60% of itself, and typically moves a centre by 0.1 eV, or by 0.3 for an early metal's d and 0.7 for a metal's p."}, "notes": ["Our DFT code projects the states on free atoms' orbitals, made orthogonal by Löwdin's method, and our own script averages over energy, so counts and shares are approximate.", "A shell's centre is the mean energy of the middle 80% of its filled states, over all its element's atoms, and its marks are the means around their 10% and 90% points. Its count includes its share of the bonds, so a formally empty shell has one too.", "What a shell has below the lowest energy that is counted, as in the 2s bands of N, O and F, is left out, so its count can be short.", "Energies are from the valence-band top, and states are counted down to −12 eV, or −17 for Ba 5p and Ga 4s. A shell may have gaps between its marks, so its centre is a mean and needn't be a level. Weight in a distant band can pull a mark far out, and the centre too.", "The shares of the highest filled and the lowest empty state are means over any states that are degenerate with them. Those within 0.3 eV can differ, since a flatter band nearby can outweigh that state.", "The empty d shells of Ba and Ca are projected on for the shares, and not for the counts.", "The d shells of Ba and Ca are wide enough to take in part of the neighbours' states, so their weight in the filled states can be too high.", "These states are calculated without spin–orbit coupling, which would split Ba 5p.", "The remaining notes are on the crystal's structure and ground state.", "The gap in r²SCAN is typically 20 to 30% too narrow, by our tests."], "caution": "Some of these results are doubtful; see the notes after them.", "values": {"filled_shells": {"Ba 5p": {"electrons_per_atom": 5.9, "centre_eV": -10.22, "lower_mark_eV": -10.3, "upper_mark_eV": -9.7}, "Ga 4s": {"electrons_per_atom": 0.5, "centre_eV": -4.95, "lower_mark_eV": -6.3, "upper_mark_eV": -3.2}, "Ga 4p": {"electrons_per_atom": 0.8, "centre_eV": -2.9, "lower_mark_eV": -7.4, "upper_mark_eV": -1.4}, "O 2p": {"electrons_per_atom": 5.1, "centre_eV": -1.57, "lower_mark_eV": -4.3, "upper_mark_eV": -0.3}}, "shares_within_0.3_eV_of_the_valence_band_top_percent": {"O 2p": 95, "Ba 5d": 1, "Ga 4p": 1, "the rest": 3}, "shares_within_0.3_eV_of_the_conduction_band_bottom_percent": {"Ga 4s": 24, "O 2p": 12, "Ga 4p": 1, "Ba 5d": 1, "the rest": 62}, "shares_of_the_highest_filled_state_percent": {"O 2p": 95, "the rest": 4}, "shares_of_the_lowest_empty_state_percent": {"Ga 4s": 23, "O 2p": 9, "the rest": 67}}, "structure": {"cell": {"a": 8.236, "b": 9.186, "c": 5.158}, "sites": [["Ba", "2a", 0, 0, 0], ["Ca", "2b", 0, 0.5, 0.4208], ["Ga", "8e", 0.2084, 0.3326, 0.9496], ["O", "4c", 0.1925, 0, 0.5633], ["O", "4d", 0, 0.3262, 0.0786], ["O", "8e", 0.2047, 0.3345, 0.5917]], "relaxed_in": "r²SCAN", "starting_structure": "a measured one from the Crystallography Open Database"}, "ground_state": {"method": "r²SCAN", "program": "our DFT code", "energy_above_hull_meV_per_atom": 0, "magnetic_order": "none"}, "notes_on_the_results": {"notes": ["The highest energy at which Ba 5p holds most of the states is −10.05 eV, and the next band begins 4.25 eV above that.", "The rest of the states lies in shells that aren't named, such as most elements' outer s, or in no orbital, as between the atoms. At the conduction-band bottom it is so large that the named shells are a poor description. Most metals' empty p shells aren't projected on, so their neighbours' counts and shares take in part of that weight."]}, "run_times": {"this_property": ["Our DFT code, r²SCAN single point with density of states, 2 runs (14 atoms, 6×6×6 k-mesh, 13×13×13 k-mesh for the density of states): 28 to 29 s each on 16 vCPUs (AMD EPYC).", "Of these, the runs added for the analysis of the shells used 7.7 vCPU-minutes.", "Of these, the runs added for the analysis of the band edges used 7.5 vCPU-minutes."]}}